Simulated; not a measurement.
{"formula": "AgGaSiSe4", "space_group": "I-4", "property": "point defect", "of": {"defect": "Ga on Ag's site"}, "method": {"name": "HSE06 supercell at one k-point, with the atoms held where r²SCAN+rVV10 left them after a search in PBEsol, and corrected for its size", "program": "VASP 6.6.1, with our DFT code for the band gap and the permittivities, and pydefect 0.10.1 for the correction"}, "notes": ["Charges from +2 to 0 were calculated, in a supercell of 56 atoms whose images lie 11.5 Å apart. There, at one mean-value k-point, away from Γ, VASP relaxed eleven defect structures with PBEsol, and then, with r²SCAN+rVV10, the best at each charge that the defect held. A relaxation stops, often at its first step in the second functional, once it is predicted to gain under 4 meV more in the first or 8 meV in the second, and that gain is counted. One that runs out of steps may have up to 50 meV left. The size correction (after Kumagai and Oba) uses a static permittivity of 9.3 to 10.0 by axis.", "Only the nearest neighbours are listed, so longer bonds may be left out.", "The remaining notes are on the crystal's structure and ground state.", "r²SCAN+rVV10 puts Cu's and Ag's filled d levels too high, so such a compound's gap is typically 0.6 to 1.1 eV too narrow, and can close."], "caution": "Some of these results are doubtful; see the notes after them.", "values": {"host_band_gap_eV": 2.64, "stable_charges": [2, 1, 0], "further_charges_may_be_stable": true, "transition_levels": [{"charges": "+2/+1", "above_valence_band_eV": 1.36, "below_conduction_band_eV": 1.28}, {"charges": "+1/0", "above_valence_band_eV": 1.42, "below_conduction_band_eV": 1.22}]}, "structure": {"cell": {"a": 5.749, "c": 10.253}, "sites": [["Ag", "2a", 0, 0, 0], ["Ga", "2c", 0, 0.5, 0.25], ["Si", "2b", 0, 0, 0.5], ["Se", "8g", 0.2146, 0.2336, 0.6346]], "relaxed_in": "r²SCAN+rVV10", "starting_structure": "a guess, made by putting other elements into a structure that a learned potential had relaxed, and scaling its cell"}, "ground_state": {"method": "r²SCAN+rVV10", "program": "our DFT code", "energy_above_hull_meV_per_atom": 0, "magnetic_order": "none"}, "notes_on_the_results": {"notes": ["VASP then ran HSE06 on three of the defect's structures and on the perfect cell, with the atoms held. Those are the states that were stable in r²SCAN or might become so, and the hybrid hasn't tested any other charge. The valence-band top is the perfect cell's highest level, moved by r²SCAN's step from its k-point to the true top, and the gap of 2.6 eV is HSE06's by our DFT code.", "As the Fermi level rises through the gap, the defect's charge goes from +2 to +1, then 0. (+2/+1) lies 1.36 eV above the valence-band top and 1.28 eV below the conduction-band bottom. (+1/0) lies 1.42 eV above the valence-band top and 1.22 eV below the conduction-band bottom. No negative state was found to be stable in the gap.", "Counting from the valence-band top, the study from r²SCAN+rVV10's energies, in the same gap, has (+2/+1) at 1.29 eV; (+1/0) at 1.44 eV.", "At a charge of +2, it has 4 Se at 2.48 Å, where Ag had 4 Se at 2.63 Å. At a charge of +1, with one unpaired electron and 39% of the atoms' spin on one Ga, it has 4 Se at 2.62 to 2.65 Å, where Ag had 4 Se at 2.63 Å. At a charge of 0, it has 4 Se at 2.71 to 2.89 Å, where Ag had 4 Se at 2.63 Å, and lies 0.6 Å off the site.", "No run was made at a negative charge, since the search stops where PBEsol shows no level of the defect's own for more electrons, so such a state isn't ruled out.", "The charge +1 is stable by only 0.03 eV, which is within this method's error, so it may not be stable at all. HSE06 often makes so wide a gap too narrow, by a few tenths of an eV or, in the widest, by over 2 eV, so levels may lie further from one edge or both than is given, and one just inside the true gap may be missed."], "on_the_method": {"known_error": "This sort of defect wasn't checked systematically, but donors' levels deeper than 0.1 eV were 0.3 eV from measured ones on average, and anion vacancies' 0.5 eV."}}, "run_times": {"this_property": ["Our DFT code, r²SCAN single point, 2 runs (7 atoms): 9 s (4×4×4 k-mesh) and 13 s (245 k-points) on 4 vCPUs (AMD EPYC).", "Our DFT code, r²SCAN single point with band energies, 2 runs (7 atoms, 4×4×4 k-mesh): 8 s (bands at 13 k-points) and 14 s (bands at 63 k-points) on 4 vCPUs (AMD EPYC).", "Our DFT code, HSE06 single point with band energies (7 atoms, 4×4×4 k-mesh, bands at 3 k-points): 2.2 min on 16 vCPUs (Intel Xeon).", "Our DFT code, r²SCAN single point with band energies (7 atoms, 5×5×5 k-mesh, bands at 4 k-points): 14 s on 4 vCPUs (Intel Xeon).", "Our DFT code, r²SCAN DFPT Γ-point phonons, permittivity and Born charges with their ground state (7 atoms, 5×5×5 k-mesh, further k-points of its own for the field's response): 51 s on 16 vCPUs (Intel Xeon).", "pydefect, finite-size charge corrections, 10 runs: 2 to 3 s each on 4 vCPUs, summing to 23 s.", "Its runs, timed or not, include those on the perfect crystal, and the semilocal search for the defect's structures."]}}